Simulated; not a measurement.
{"property": "adsorption energy", "adsorbate": "F", "adsorbate_name": "fluorine atom", "adsorbate_formula": "F", "surface": "bare amorphous Al₂O₃", "series": ["Adsorption of single atoms on bare amorphous Al₂O₃, changing the element", "Adsorption of the radicals CH3, NH2, OH and F on bare amorphous Al₂O₃, changing the element", "Adsorption of F on bare Al₂O₃, changing its form and face", "Adsorption of F on amorphous Al₂O₃, changing how the surface is ended"], "definition": "The energy of the slab with one adsorbate, less those of the relaxed clean slab and the free adsorbate, so that a negative one means binding. It has no zero-point, thermal or spin–orbit term.", "method": "Plane-wave PAW DFT, with a dipole correction and Gaussian smearing of 0.01 eV, extrapolated to none. r²SCAN+rVV10 relaxed the slabs at a cutoff of 570 eV with the Γ point. rev-vdW-DF2, RPBE-D3, HSE06-D3 and ωB97M-V are self-consistent single points on those structures, at 510 eV (570 for ωB97M-V). D3 is the dftd3 library's, with zero damping for RPBE and Becke–Johnson damping for HSE06. The free adsorbate is in a box, at Γ. The DFT code's cutoffs are the middle of a smooth edge, and its single points have its search for lower electronic states. Its runs with the adsorbate are spin-polarised, with the total moment held.", "slab": "The slab was cut from a glass that the learned potential PET-MAD-S 1.6 quenched from the melt, and that r²SCAN+rVV10 relaxed to zero stress. Its lower part is held, and carries three split water molecules. That potential placed the water, and annealed the slab, and r²SCAN+rVV10 then chose among several forms. Its cell has 36 Al, 57 O and 6 H, and one adsorbate on one side, which is 0.90 per nm².", "search": "The learned potential PET-MAD with D3 proposed poses from 64 starts and 8 further moves. DFT took a few steps in 10 trials, and went on to relax 4. The search didn't look for reactions with the surface or for sites beneath it, which may lie lower. Starts were put in contact, so a barrier may lie between the gas and a structure here.", "known_errors": "Against 25 measured energies of small molecules on bare MgO, TiO₂ and ZnO, r²SCAN+rVV10 passed our check. It missed them by 0.12 eV on average (20% of their mean), always binding too strongly, and changes between like cases by 0.08 eV (23%). The other methods' errors in the energies were 9% in rev-vdW-DF2, 17% in RPBE-D3, 24% in HSE06-D3 and 19% in ωB97M-V. None of those adsorbates had F, so this case counts as unchecked. In 76 adsorptions of molecules on silicon and, less often, its oxide and nitride, mostly weak ones, the mean differences from our values corrected to CCSD(T) were 8% (0.05 eV) for r²SCAN+rVV10, 10% for rev-vdW-DF2, 12% for ωB97M-V, 15% for RPBE-D3 and 17% for HSE06-D3. In 70 random cases, two searches that were at least as thorough as this one differed by over 0.05 eV in five (by up to 1.2 eV, or about 50%), and in a sixth only one of them found a minimum with the molecule whole. So a lower structure is missed in a few per cent or more. In 25 cases, 1.3 to 2 times the area moved the energy by 0.02 eV on average (1%), and 0.19 at most. In 27 cases on nine crystalline faces, a slab half as thick again moved it by 0.01 eV on average (1%) and 0.08 at most, but on rutile TiO₂(110) the thickness moved it by up to 0.3 eV (12%). ", "notes": ["This is one patch of 1.1 nm² of one glass, whose sites differ from each other and from other patches'."], "adsorption_energy_eV": {"r²SCAN+rVV10": -3.33, "rev-vdW-DF2": -3.42, "RPBE-D3": -3.03, "HSE06-D3": -2.9, "ωB97M-V": -2.87}, "the_same_from_half_of_F2_eV": {"r²SCAN+rVV10": -2.47, "rev-vdW-DF2": -2.24, "RPBE-D3": -2.05, "HSE06-D3": -2.13, "ωB97M-V": -2.06}, "in_r²SCAN+rVV10": {"geometry": {"about": "A bond here is a distance within 0.4 Å of the sum of two covalent radii, or 0.3 Å with H.", "binding": "It is bonded to 2 Al of the surface. Within the slab 1 Al–O bond opened and 1 Al–O bond formed.", "bonds_to_the_surface": {"adsorbate F to surface Al (which had bonds to 4 O)": {"ang": [1.81, 1.85], "bond_index_ICOBI": [0.37, 0.34]}}, "height_of_its_lowest_F_over_the_outermost_O_ang": -0.2, "largest_move_in_the_slab_but_for_H_ang": {"Al": 0.85}, "shortest_distance_to_its_periodic_images_ang": 10.36}, "parts_of_the_energy_eV": {"straining_the_slab": 3.98, "joining_the_two_in_those_shapes": -7.31}, "rVV10's_term_within_the_whole_eV": -0.07, "bader_charges_e": {"net_on_the_adsorbate's_atoms": -0.91, "at_its_closest_bonds_before_and_after": {"surface Al (which had bonds to 4 O)": [2.57, 2.59]}}, "shift_of_the_vacuum_level_on_adsorption_eV": -0.06, "moments_muB": {"free_adsorbate": 1.0, "clean_slab": 0.0, "slab_with_the_adsorbate": 1.0, "of_which_on_the_adsorbate_by_hirshfeld": 0.0, "largest_on_an_atom_of_the_slab": {"O": 0.62}}, "vibrations": {"about": "Harmonic and unscaled. The slab is fixed but for atoms bonded to the adsorbate (unless 6.5 or more times as heavy as their partner), so some modes are partly the slab's. The zero-point change is with all of it fixed. The adsorbed list has only modes with over 12% of their kinetic energy on the adsorbate. Modes against the surface are rough, and those under 100 cm⁻¹ aren't listed.", "adsorbed_per_cm": [607], "change_of_zero_point_energy_on_adsorption_eV": 0.07}, "other_relaxed_structures": [{"binding": "It is bonded to 1 Al of the surface.", "closest_bonds": ["adsorbate F to surface Al (which had bonds to 3 O), 1.66 Å"], "energy_from_the_same_zero_eV": -3.29}], "structure": {"about": "In Å, from the slab's nearest atom, with z along the outward normal.", "cell_ang": [[10.363, 0.0, 0.0], [-0.074, 10.699, 0.0], [0.0, 0.0, 27.0]], "adsorbate": ["F 1.00 -0.75 1.30"], "nearest_atoms_of_the_slab": ["Al 0.00 0.00 0.00", "Al 2.59 -0.41 0.41", "O 1.40 -0.28 -1.08", "O 2.56 1.28 0.79", "O 3.01 -2.13 0.23", "O -1.28 -1.25 0.01", "O -0.11 1.67 0.47", "Al 1.79 -3.07 -0.55", "O 0.26 -3.76 0.02", "Al -1.32 -3.02 -0.20", "Al 1.55 2.76 0.57", "O 4.22 -0.07 -0.37", "O -1.78 0.48 -1.91"]}}, "orbital_levels_from_the_vacuum_eV": {"about": "A thin slab's edges differ from a thick crystal's, and may be those of either face. An empty level within 1.2 eV of the vacuum is left out.", "r²SCAN+rVV10": {"clean_slab_over_the_whole_zone": {"highest_filled": -7.2, "lowest_empty": -2.87}, "free_adsorbate": {"highest_filled": -10.74, "lowest_empty": -8.07}, "with_the_adsorbate_on_the_mesh": {"highest_filled": -7.08, "lowest_empty": -6.65, "shares_of_those_on_the_adsorbate": [0.0, 0.0]}}, "HSE06": {"clean_slab_over_the_whole_zone": {"highest_filled": -8.03, "lowest_empty": -2.64}, "free_adsorbate": {"highest_filled": -12.13, "lowest_empty": -7.11}, "with_the_adsorbate_on_the_mesh": {"highest_filled": -7.91, "lowest_empty": -6.17, "shares_of_those_on_the_adsorbate": [0.0, 0.0]}}}, "runs_below": "They are those on the slab with its adsorbate, and any that ran out of memory. The references' had like inputs, and are left out with their warnings. The first steps were stopped after six on purpose, which the DFT code can call a failure.", "run_times": ["search for poses with the learned potential PET-MAD-S 1.6.0 and D3 (100 atoms): 919 s on 16 vCPUs (AMD EPYC).", "r²SCAN+rVV10 first steps from several poses in the DFT code, 3 runs (100 atoms): 244 to 483 s each on 8 vCPUs (AMD EPYC).", "r²SCAN+rVV10 relaxation, 4 runs (100 atoms): 111 to 351 s each on 8 vCPUs (AMD EPYC, Intel Xeon).", "r²SCAN+rVV10 forces at displaced structures, for vibrations, in the DFT code (100 atoms): 1,090 s on 8 vCPUs (AMD EPYC).", "r²SCAN+rVV10 single point, 2 runs (100 atoms): 219 to 301 s each on 8 vCPUs (AMD EPYC, Intel Xeon).", "rev-vdW-DF2 and RPBE single points (100 atoms): 179 s on 8 vCPUs (AMD EPYC).", "HSE06 single point (100 atoms): 23 s on one H200.", "ωB97M-V single point (100 atoms): 29 s on one H200."]}